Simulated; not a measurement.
{"formula": "YPd2Bi", "space_group": "Fm-3m", "property": "band gap", "method": {"name": "HSE06, without phonons or spin–orbit coupling, but for the values that name the coupling", "program": "dft", "known_error": "In our tests HSE06 closed several narrow gaps, of up to 0.3 eV, and an optical one of 0.75 eV. A zero can also be false where the real crystal has a lower symmetry."}, "values": {"band_gap_eV": 0.0, "band_gap_with_spin_orbit_eV": 0.0}, "structure": {"cell": {"a": 6.893}, "sites": [["Y", "4a", 0, 0, 0], ["Pd", "8c", 0.25, 0.25, 0.25], ["Bi", "4b", 0.5, 0.5, 0.5]], "relaxed_in": "r²SCAN", "starting_structure": "a calculated one from the Materials Project"}, "ground_state": {"method": "r²SCAN", "program": "dft", "energy_above_hull_meV_per_atom": 107, "band_gap_eV": 0.0, "band_gap_with_spin_orbit_eV": 0.0, "magnetic_order": "none"}, "notes_on_the_results": {"notes": ["When HSE06 is made self-consistent with spin–orbit coupling, there is still no gap."]}, "run_times": {"this_property": ["HSE06 single point with band energies (4 atoms, 6×6×6 k-mesh, bands at 4 k-points): 35 s on 16 vCPUs (AMD EPYC).", "r²SCAN+SOC single point with band energies (4 atoms, 7×7×7 k-mesh, with a search for the band edges over many further k-points): 6 s on 16 vCPUs (AMD EPYC).", "HSE06+SOC single point with band energies (4 atoms, 6×6×6 k-mesh, bands at 1 k-point): 63 s on 16 vCPUs (AMD EPYC).", "Together these used 28 vCPU-minutes."]}}